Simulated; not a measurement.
{"reaction": "AlCl2(NiPr2) → AlCl2 + NiPr2", "what": "Loss of NiPr2 from dichloro(diisopropylamido)aluminium as a radical, in the gas", "ligands": {"NiPr2": "diisopropylamido"}, "about": "Each species is calculated as one uncharged molecule in vacuum, in its lowest form found, whatever its form in a real solid, liquid or vapour. Molecules are chosen to fill series, and some have never been made.", "series": ["Loss of NiPr2 from MCl2(NiPr2) as a radical, in the gas", "Loss of X from AlCl2X as a radical, in the gas", "Loss of NiPr2 from Al(NiPr2)Z2 as a radical, in the gas"], "method": {"program": "The DFT code, in Gaussian basis sets, with all electrons and scalar relativity (X2C).", "structures": "Shapes, conformers and spins were searched with the learned potential OrbMol-v2. The lowest few of each spin were then relaxed in PBE0-D3(BJ), which also gave the harmonic vibrations. That used x2c-TZVPPall on C and H, and the energies' basis on other atoms.", "energies": "Single points on those structures, each with a search for lower electronic states, in x2c-TZVPPall (quadruple zeta from K on) with added diffuse functions, and with no counterpoise correction. Open shells are unrestricted, and so is a singlet where that lowers it. Each species has the spin that is lowest in ωB97M-V, which is the main method. ωB97M(2) is a double hybrid.", "CCSD(T)": "On restricted Hartree–Fock orbitals, in x2c-TZVPPall, plus MP2's change on going to x2c-QZVPPall with added diffuse functions. Hf to Hg instead have cc-pwCVTZ-PP and cc-pwCVQZ-PP, with core potentials. The valence is correlated, with any shells just under it, and the rest is frozen. It isn't extrapolated to a complete basis.", "thermal_terms": "An ideal gas at 1 bar, of rigid rotors with PBE0-D3(BJ)'s unscaled harmonic vibrations. The entropy of modes under about 100 cm⁻¹ is damped by Grimme's formula. Only one conformer counts, so entropies and free energies of floppy molecules are rough. All the methods share these terms, and the spin–orbit shift.", "charges_and_bond_orders": "Intrinsic charges and spin populations come from the DFT code's own form of intrinsic atomic orbitals, and bond orders are Wiberg–Mayer indices in similar orbitals.", "spin_orbit_coupling": "Only degenerate radicals' first-order lowering is counted, from their PBE0 orbitals, or for a free atom from the DFT code's built-in PBE atom."}, "check_against_measurements": "This reaction counts as unchecked, as the check had too few cases like it. On 36 measured main-group bond enthalpies (nearly all to H, halogens or alkyls, and none of them to Ga or In), ωB97M-V is off by a mean of 10 kJ/mol (3.1%), and passes the marks that were set beforehand.", "check_of_the_search": "Of 139 random reactions that were searched again, with 2.5 times the effort and other random starts, 0 of 263 species and 2 of 32 saddles came out over 4 kJ/mol lower. The largest fall in a barrier was 41 kJ/mol (13%). The reaction enthalpies moved by a mean of 0.1 kJ/mol (0.04%). That leaves out 1 whose repeat hadn't ended.", "products_less_reactants": {"enthalpy_at_298_K_kJ_per_mol": {"ωB97M-V": 389.0, "PBE0-D3(BJ)": 361.9, "r²SCAN-D4": 350.5, "ωB97M(2)": 386.8, "CCSD(T)": 387.0}, "agreement": "The 5 values agree on its sign. They span 38 kJ/mol, or 10% of ωB97M-V's.", "its_parts_kJ_per_mol": {"ωB97M-V electronic energy": 400.6, "spin–orbit shift": 0.0, "PBE0-D3(BJ) zero-point energy": -12.8, "heating to 298 K": 1.2}, "PBE0-D3(BJ)_entropy_at_298_K_J_per_mol_K": 199, "ωB97M-V_Gibbs_energy_at_1_bar_kJ_per_mol": {"298 K": 330, "500 K": 288, "700 K": 248}, "D3(BJ)_dispersion's_part_of_PBE0's_value_kJ_per_mol": 20.5}, "the_broken_bond_in_PBE0-D3(BJ)": {"ligand": "NiPr2", "distances_Å": {"Al–N": 1.758}, "bond_order": 0.94, "relaxed_force_constant_N_per_m": 407, "ligand's_intrinsic_charge_e": -0.32, "ligand's_Bader_charge_e": -0.76, "electronic_energy_to_part_the_unrelaxed_fragments_kJ_per_mol": 391, "their_relaxation_afterwards_kJ_per_mol": {"the rest": 0, "the ligand": -18}}, "ceilings_on_the_rate": {"method": "A rough ceiling, as no path was searched: the equilibrium constant, times the rate at which the two products would rejoin if every collision of hard spheres 5 Å across did so, and at most kT/h. A barrier to rejoining, a change of spin or the need to line up makes the real rate lower, perhaps by powers of ten. It's the forward rate alone, in the high-pressure limit, so a small molecule at a reactor's pressure can be far slower, and a surface far faster. The rates aren't checked against measurements, and an error of 10 kJ/mol changes one 8-fold at 300 °C. The methods share their entropies, whose error can be tenfold too, and isn't in the spread.", "200 °C": {"log10_of_the_rate_per_s": {"ωB97M-V": -22.7, "PBE0-D3(BJ)": -19.7, "r²SCAN-D4": -18.5, "ωB97M(2)": -22.5, "CCSD(T)": -22.5}, "spread_across_methods_in_powers_of_ten": 4.2, "in_ωB97M-V": {"set_by": "the products' parting", "ΔH_kJ_per_mol": 387, "log10_of_the_prefactor_of_exp(−ΔH/RT)_per_s": 20.0}}, "300 °C": {"log10_of_the_rate_per_s": {"ωB97M-V": -15.2, "PBE0-D3(BJ)": -12.8, "r²SCAN-D4": -11.7, "ωB97M(2)": -15.0, "CCSD(T)": -15.1}, "spread_across_methods_in_powers_of_ten": 3.5, "in_ωB97M-V": {"set_by": "the products' parting", "ΔH_kJ_per_mol": 386, "log10_of_the_prefactor_of_exp(−ΔH/RT)_per_s": 20.0}}, "400 °C": {"log10_of_the_rate_per_s": {"ωB97M-V": -10.0, "PBE0-D3(BJ)": -7.9, "r²SCAN-D4": -7.0, "ωB97M(2)": -9.8, "CCSD(T)": -9.8}, "spread_across_methods_in_powers_of_ten": 3.0, "in_ωB97M-V": {"set_by": "the products' parting", "ΔH_kJ_per_mol": 385, "log10_of_the_prefactor_of_exp(−ΔH/RT)_per_s": 19.9}}}, "species": [{"species": "AlCl2(NiPr2)", "name": "dichloro(diisopropylamido)aluminium", "formula": "C6H14AlCl2N", "spin": "singlet", "starts_relaxed": {"by the learned potential": 32, "by DFT, until clearly higher": 2}, "in_PBE0-D3(BJ)": {"bonds_to_the_centre": [{"ligand": "Cl", "count": 2, "distances_Å": {"Al–Cl": 2.089}, "bond_order": 0.93, "relaxed_force_constant_N_per_m": 259, "ligand's_intrinsic_charge_e": -0.36}, {"ligand": "NiPr2", "count": 1, "distances_Å": {"Al–N": 1.758}, "bond_order": 0.94, "relaxed_force_constant_N_per_m": 407, "ligand's_intrinsic_charge_e": -0.32}], "angles_degrees": {"Cl–Al–Cl": [116], "Cl–Al–N": [120, 124]}, "centre's_charge_e": {"intrinsic": 1.05, "Bader": 2.4}, "dipole_moment_D": 2.77, "highest_filled_level_eV": -6.72, "orbital_gap_eV": 5.97, "zero_point_energy_kJ_per_mol": 522.4, "entropy_at_298_K_J_per_mol_K": 481, "strongest_harmonic_infrared_bands_[cm⁻¹,km/mol]": [[597, 164], [1013, 61], [1213, 118], [3124, 104], [3131, 88]], "atoms_Å": "Al 0.000 0.000 0.000; Cl 1.568 0.946 -1.005; Cl -0.470 0.743 1.895; C -0.922 -0.973 -3.104; C -0.677 -1.959 -1.971; C 0.707 -2.586 -2.067; N -0.910 -1.352 -0.658; C -1.993 -1.942 0.138; C -3.355 -1.777 -0.525; C -1.718 -3.395 0.503; H -1.929 -0.559 -3.043; H -0.806 -1.458 -4.076; H -0.208 -0.146 -3.061; H -1.406 -2.767 -2.083; H 0.856 -3.316 -1.270; H 0.842 -3.090 -3.027; H 1.486 -1.823 -1.982; H -2.026 -1.380 1.077; H -3.562 -0.725 -0.722; H -3.411 -2.318 -1.472; H -4.143 -2.167 0.122; H -2.505 -3.779 1.155; H -0.764 -3.488 1.024; H -1.685 -4.036 -0.382"}}, {"species": "AlCl2", "name": "aluminium dichloride", "formula": "AlCl2", "spin": "doublet", "⟨S²⟩_in_ωB97M-V": 0.751, "starts_relaxed": {"by the learned potential": 8, "by DFT, until clearly higher": 3}, "in_PBE0-D3(BJ)": {"bonds_to_the_centre": [{"ligand": "Cl", "count": 2, "distances_Å": {"Al–Cl": 2.101}, "bond_order": 1.0, "relaxed_force_constant_N_per_m": 241, "ligand's_intrinsic_charge_e": -0.36}], "angles_degrees": {"Cl–Al–Cl": [119]}, "centre's_charge_e": {"intrinsic": 0.72, "Bader": 1.63}, "centre's_intrinsic_spin_population": 0.83, "dipole_moment_D": 1.49, "highest_filled_level_eV": -6.72, "orbital_gap_eV": 3.38, "zero_point_energy_kJ_per_mol": 7.0, "entropy_at_298_K_J_per_mol_K": 290, "strongest_harmonic_infrared_bands_[cm⁻¹,km/mol]": [[144, 7], [456, 46], [571, 169]], "atoms_Å": "Al 0.000 0.000 0.000; Cl 0.997 0.455 -1.792; Cl 0.917 -1.303 1.369"}}, {"species": "NiPr2", "name": "diisopropylaminyl radical", "formula": "C6H14N", "smiles": "CC(C)[N]C(C)C", "spin": "doublet", "⟨S²⟩_in_ωB97M-V": 0.754}], "run_times": ["search over shapes, conformers and spins, with the learned potential OrbMol-v2, 3 runs (3 to 24 atoms): 9 to 181 s each on 4 vCPUs (AMD EPYC).", "PBE0-D3(BJ) relaxations and vibrations, in the DFT code, 2 runs (21 to 24 atoms): 71 to 259 s each on 8 vCPUs (AMD EPYC).", "single points in four functionals, with PBE0's charges and bond orders, in the DFT code, 2 runs (21 to 24 atoms): 65 to 183 s each on 8 vCPUs (AMD EPYC).", "PBE0-D3(BJ) relaxations and vibrations, in the DFT code (3 atoms): 31 s on 4 vCPUs (AMD EPYC).", "single points in four functionals, with PBE0's charges and bond orders, in the DFT code (3 atoms): 10 s on 4 vCPUs (AMD EPYC).", "CCSD(T) in a triple-zeta basis, and MP2 in a quadruple-zeta one, in the DFT code (24 atoms): 26 s on one H100.", "CCSD(T) in a triple-zeta basis, and MP2 in a quadruple-zeta one, in the DFT code (3 atoms): 8 s on 4 vCPUs (AMD EPYC).", "CCSD(T) in a triple-zeta basis, and MP2 in a quadruple-zeta one, in the DFT code, in which at least one calculation stopped for want of memory (21 atoms): 104 s on 16 vCPUs (AMD EPYC).", "CCSD(T) in a triple-zeta basis, and MP2 in a quadruple-zeta one, in the DFT code (21 atoms): 586 s on 32 vCPUs (AMD EPYC).", "PBE0-D3(BJ) single points of the two unrelaxed fragments, in the DFT code (21 atoms): 9 s on 8 vCPUs (AMD EPYC)."]}